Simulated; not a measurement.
{"formula": "K3Sr2RuO6", "space_group": "C2/m", "property": "magnetocrystalline anisotropy and orbital moments", "method": {"name": "r²SCAN with spin–orbit coupling, in the projected form, by second variation", "program": "dft", "known_error": "On insulators with first-row d³ or high-spin d⁵ ions in our tests, it missed the measured anisotropy by up to 0.35 meV per magnetic atom. On eight of those in the DFT code, second variation missed by up to 0.13 meV, which was half of that crystal's measured value, and gave the wrong sign for one with a tiny anisotropy. r²SCAN has no unique form for spins that can tilt. On 60 random magnets with small cells, in the DFT code but with older PAW data and coarser k-meshes, the spin–orbit part in its multicollinear form, which we trust less, differed from the projected form's by a median of 21%, and had the other sign for 6. In the projected form, second variation came within 10% of self-consistent runs for 56 of the 58 of those that had both."}, "notes": ["These values belong to the calculated collinear order, which may well not be the real one, and another order would have others.", "With 4d and 5d ions we have set three insulators against measurements, whose sizes are uncertain by a factor of two or three. For SrRu₂O₆ and NaOsO₃ r²SCAN gave the measured easy axis, but a smaller size, by up to about five times, or fifteen with canting left out. For (NH₄)₂ReF₆, with rubidium standing in for its ammonium, it gave about twice the size that a powder's susceptibility suggests, and the other sign.", "The anisotropy is for 0 K, and includes the dipolar energy. We haven't tested the orbital moments against measurements.", "An element's sites are numbered as they come in the structure.", "The remaining notes are on the crystal's structure and ground state.", "r²SCAN can choose the wrong magnetic order, or give one to a crystal that really has none."], "caution": "The crystal's structure or ground state is in some doubt; see the notes after the results.", "values": {"anisotropy_constant_MJ_per_m3": 0.26, "anisotropy_energy_meV_per_magnetic_atom": 0.31, "easy_axis": "[103]", "hard_axis": "a", "direction_is_clear_of_the_known_error": false, "orbital_moments_μB": {"spins along [103]": {"Ru": -0.017, "O1": 0.005, "O2": 0.005}, "spins along b": {"Ru": -0.016, "O1": 0.008, "O2": 0.003}}}, "structure": {"cell": {"a": 6.044, "b": 10.469, "c": 6.413, "beta": 108.45}, "sites": [["K", "2a", 0, 0, 0], ["K", "4g", 0, 0.3376, 0], ["Sr", "4h", 0, 0.167, 0.5], ["Ru", "2d", 0, 0.5, 0.5], ["O", "4i", 0.2881, 0, 0.6866], ["O", "8j", 0.2001, 0.3629, 0.6887]], "relaxed_in": "r²SCAN", "starting_structure": "a calculated one from the Alexandria database"}, "ground_state": {"method": "r²SCAN", "program": "dft", "energy_above_hull_meV_per_atom": 0, "magnetic_order": "antiferromagnetic"}, "notes_on_the_results": {"notes": ["In the calculated order, spins are opposed in 2/3 of the Ru–Ru pairs at 6.04 Å and in all at 6.41 Å. The real crystal's pattern can be another.", "Spin–orbit coupling is added to the collinear state by second variation. In r²SCAN the spin moments within atomic spheres are Ru ±1.67, O1 ±0.12, O2 ±0.12 μB. Without spin–orbit coupling, and on a rough k-mesh, the gap is about 1.7 eV.", "The easiest direction comes out as [103]. Spins along b cost 0.315 meV per magnetic atom more, and along a, the hardest, 0.347. The barrier between the first two is K = 0.262 MJ/m³, to within about 0.001 from the k-points and their smearing. In our tests on insulators semilocal functionals have missed by as much as this K, so which direction is easiest is in some doubt.", "In meV per magnetic atom, the energy along b less that along [103] is made of +0.312 from spin–orbit coupling in second variation and +0.002 from the dipolar fields between the atoms (without a sample's shape). Half the change in each element's spin–orbit energy is K −0.016, Sr +0.085, Ru +0.235, O +0.008. That splits what two elements cause together equally between them, and would add up to the first part if second order were exact.", "Orbital moments are means over a site's atoms, projected on orthogonalised (Löwdin) atomic orbitals, in second variation, and positive where parallel to the atom's spin.", "The dipolar part is summed over the spin density of the run without spin–orbit coupling. It leaves out each atom's field on itself, taking an atom to be all the points that lie nearest to it. With touching spheres as the atoms, it would be +0.003 meV per magnetic atom, in place of +0.002.", "In its projected form, r²SCAN sees the spin density only along the direction that is being tested, so a tilt of the spins away from that direction has no exchange field.", "The finest k-mesh has 288 points, with a smearing of 0.05 eV. The directions are compared by their free energies at that smearing. The PAW data and the cutoff, of 594 eV, are the defaults of the DFT code.", "The remaining notes are on the crystal's structure and ground state.", "Without a U, the gap in r²SCAN of a compound with moments on an open d shell can be several times too narrow.", "The ground state leaves out spin–orbit coupling, which is strong on Ru, and can change or remove the moments, and with them the order and any gap."]}, "run_times": {"this_property": ["r²SCAN single point (24 atoms, 36 k-points, spin-polarised): 99 s on 4 vCPUs (Intel Xeon).", "NumPy and SciPy, dipolar sum over the spin density: 43 s on 4 vCPUs (Intel Xeon).", "r²SCAN single point with force-theorem magnetic anisotropy, continued from the converged state (24 atoms, 36 k-points, 288-point k-mesh for the non-self-consistent bands, spin-polarised): 20 min on 4 vCPUs (Intel Xeon).", "Together these used 90 vCPU-minutes."]}}